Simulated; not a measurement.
{"formula": "Ba2MnHfSe5", "space_group": "Cmc2_1", "property": "refractive index and optical absorption", "method": {"name": "r²SCAN+rVV10 by independent particles, moved to HSE06's gap, without excitons, local fields, phonons or spin–orbit coupling", "program": "dft", "known_error": "We have no test on magnets, and in our tests on 54 other crystals with direct gaps over 1.2 eV, it missed the refractive index measured below the gap by 3% on average."}, "notes": ["In a magnet one shift for all transitions is crude, and those within an ion's own shell, which colour many such crystals, are missing.", "Spin–orbit coupling, which is left out, narrows the band gap by an estimated 0.06 eV, and may move the onsets by as much.", "The onsets share the error of HSE06's gap. In our tests on eight chalcogenides of divalent manganese, HSE06 missed the measured gap by 0.3 eV on average, and was about 1 eV too narrow in the one oxide.", "The remaining notes are on the crystal's structure and ground state.", "Without a U, the gap in r²SCAN+rVV10 of a compound with moments on an open d shell can be several times too narrow.", "r²SCAN+rVV10 can choose the wrong magnetic order, or give one to a crystal that really has none."], "caution": "Some of these results are doubtful; see the notes after them.", "structure": {"cell": {"a": 4.145, "b": 18.507, "c": 13.122}, "sites": [["Ba", "4a", 0, 0.1116, 0], ["Ba", "4a", 0, 0.1272, 0.3743], ["Mn", "4a", 0, 0.4386, 0.2429], ["Hf", "4a", 0, 0.2077, 0.6676], ["Se", "4a", 0, 0.0624, 0.6364], ["Se", "4a", 0, 0.2866, 0.0337], ["Se", "4a", 0, 0.3052, 0.3081], ["Se", "4a", 0, 0.3475, 0.6835], ["Se", "4a", 0, 0.5006, 0.4074]], "relaxed_in": "r²SCAN+rVV10", "starting_structure": "a calculated one from the Alexandria database"}, "values": {"refractive_index_at_long_wavelengths": 2.58, "electronic_permittivity": 6.64, "refractive_index_at_589_nm": 2.84, "refractive_index_at_589_nm_by_polarisation": {"along a": 2.92, "along b": 2.9, "along c": 2.7}, "birefringence_at_long_wavelengths": 0.174, "birefringence_at_589_nm": 0.225, "abbe_number": null, "onset_of_direct_absorption_at_1_per_μm_eV": 1.82, "onset_above_band_gap_eV": 0.35, "onset_of_direct_absorption_at_10_per_μm_eV": 2.83, "direct_absorption_at_589_nm_per_μm": 1.1, "efficiency_of_an_ideal_solar_cell_0.5_μm_thick_by_direct_absorption_percent": 20.2}, "ground_state": {"method": "r²SCAN+rVV10", "program": "dft", "energy_above_hull_meV_per_atom": 34, "magnetic_order": "antiferromagnetic"}, "notes_on_the_results": {"notes": ["Every transition is moved up by 0.55 eV, which makes the least direct gap 1.56 eV, as in HSE06. The band gap in HSE06 is 1.46 eV, and without phonons nothing is absorbed between the two.", "The transition across r²SCAN+rVV10's least direct gap is weak: its Kane energy 2|p|²/m is 0.02 eV, as a mean over polarisations (0.00 along a, 0.06 along b and 0.00 along c). That is summed over the 2 transitions within about 0.03 eV of the lowest. The first transition at that point whose mean Kane energy is 1 eV or more lies 1.51 eV higher.", "Some polarisation reaches 1 per μm at 1.72 eV, and at 2.44 eV all of them do, a spread of 0.72 eV. By axis, it is first reached at 1.72 eV along a, 2.26 eV along b and 2.44 eV along c.", "Up to 9 eV, the mean ε₂, smoothed by 0.1 eV, has peaks of 7.8 at 3.9 eV and 8.0 at 6.8 eV.", "Light of 589 nm lies above the direct gap, so the index there is the real part of a complex one, which we haven't tested and which can change fast with the wavelength. The mean index rises by 0.3294 from 656 to 486 nm, for an Abbe number of 5.6, which doesn't count, since the crystal absorbs at or near those wavelengths.", "Sunlight (AM1.5G) offers 30.4 mA/cm² above the band gap of 1.46 eV, of which a film 500 nm thick on a mirror, with no reflection at its front, absorbs 19.0 by direct transitions. With only the radiative loss of a perfect absorber with that gap, a film's efficiency would be 20.2%.", "The order of its spins splits polarisations that the given structure makes alike, so the spread of the onsets is unsure, and the birefringence may owe something to that order."]}, "run_times": {"this_property": ["HSE06 single point with band energies (36 atoms, 4 k-points, bands at 7 k-points, spin-polarised): 2.4 min on 32 vCPUs (AMD EPYC).", "r²SCAN+rVV10 single point with independent-particle optics (36 atoms, 40 k-points, 540 bands, k·p interpolation between the k-points, spin-polarised): 7.8 min on 16 vCPUs (AMD EPYC).", "r²SCAN+rVV10 single point with independent-particle optics (36 atoms, 40 k-points, 1 k-point for the optics, 135 empty bands, spin-polarised): 5.3 min on 16 vCPUs (AMD EPYC).", "Together these used 4.8 vCPU-hours."]}}